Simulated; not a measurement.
{"property": "capture of carriers at a defect's level", "host": "wurtzite AlN", "formula": "AlN", "space_group": "P6_3mc", "defect": "a vacancy of Al", "symbol": "v_Al", "level": "(+1/0)", "series": ["Capture at the levels of v_Al in wurtzite AlN", "Capture at the (+1/0) level of v_Al in wurtzite AlN, alone and with a neighbouring defect", "Capture at the (+1/0) level of defects on a site of Al in wurtzite AlN", "Capture at the (+1/0) level of a vacancy on a cation's site, in several hosts"], "method": "Every value is calculated by DFT, and not measured, in our plane-wave PAW DFT code. Each is under its method's name: the screened hybrid HSE06; DD-r²SCAN, which is r²SCAN with a share of 1/ε∞ = 0.236 of unscreened exact exchange; the middle-range hybrid HISS; or plain r²SCAN, whose gap is too narrow. The cell has 160 sites, on r²SCAN's lattice, with one mean-value k-point and smooth cutoffs centred on 480 eV (HSE06 and HISS) and 510 eV (DD-r²SCAN and r²SCAN). Each charge's start came from a search of many sites, shapes and spins in r²SCAN and HSE06, on an earlier build. HSE06 relaxed those starts. To find two states that a downhill path joins, one charge's structure is then given the other charge and relaxed. Each method relaxed both states at those spins, and followed each along the line through the minima, with closed shells kept unpolarised. Lower electronic states were searched for at both minima's structures, and not at the other points. The points take a looser SCF tolerance than the default, which moved a test's energy by under 0.2 meV. Where the carrier leaves its orbital on the defect, the difference of the two curves is extended as a straight line. Levels have Kumagai and Oba's correction (Phys. Rev. B 89, 195205), and count from that method's own band edges. The ions beyond the cell are added, as a second vibration that a point charge displaces, to the relaxation energies, Huang–Rhys factors, light, barriers and cross-sections. Cross-sections follow Alkauskas, Yan and Van de Walle (Phys. Rev. B 90, 075202), on each method's anharmonic curves. All take HSE06's electron–phonon coupling with the bands within 26 meV of the edge, uncorrected for the cell's charge, and a point charge's Sommerfeld factor at HSE06's harmonic mean mass. That analysis is by our own code. There is no spin–orbit coupling, dispersion term, vibrational entropy or narrowing of the gap by vibrations.", "lab_check": {"result": "This kind missed most of the marks that were set before it was compared with measurements. Only its levels passed. The figures are HSE06's, mostly for Si, Ge and GaN, and no gate oxide or silicon nitride was checked.", "levels": "Passed in HSE06 and DD-r²SCAN, and missed in the other two. 55 of 57 were found, and missed by 0.13 eV on average (10% of the gap), and by up to 0.67. DD-r²SCAN's missed by 0.13, HISS's by 0.18 and r²SCAN's by 0.28. Differences within a host missed by 0.14 eV, which is 90% of their mean size, though those over 0.2 eV had the right sign in 93% of pairs. The only three in oxides (Ga₂O₃ and ZnO) were all about 0.4 eV too shallow (34 to 71% of their depth). HSE06's gaps of GaN and AlN are 8% too narrow, and the other hybrids' 5 to 16% too wide. Oxides' gaps may be further off.", "relaxation_energies": "Missed. 20 were too large by 0.17 eV on average (53% of the measured mean), as an offset and not a factor, and the other hybrids' were larger still. In GaN about 0.07 eV of that comes from how the measured ones are defined. Changes within a host were good to 28%, and those over 0.1 eV had the right sign in 96% of pairs. Ten phonon energies were 37% too low, largely as they leave out the ions beyond the cell.", "light": "Missed. All 16 energies were too low, by 0.45 eV on average (17%; DD-r²SCAN's missed by 12% and HISS's by 11%) and by up to 1.3 in ZnO, though changes over 0.2 eV within a host all had the right sign. Ten widths in GaN were within 11% on average, but their order was unreliable.", "cross_sections": "Missed badly. 30 of 44 got a value. The 16 that release under three times their relaxation energy were off by a median factor of 10, and by up to 10⁵. The other 14 were off by a median factor of about 6,000, and by up to 10¹⁰ or more, nearly all too low, as were all 7 at attractive centres.", "barriers": "Missed. The cross-sections' own had a value for only 11, which missed by 0.02 eV on average, or as much as their size. Of the 16 classical barriers on the curves, 8 were under 0.1 eV, and the rest were 0.12 to 2.3 eV. So a high barrier or a small cross-section here doesn't show that the real capture is slow."}, "known_error": "A random sample, of 69 levels of 25 defects, was repeated in HSE06 in a cell about twice as large, at one k-point. In gaps over 2 eV the levels moved by 0.3% of the gap on average, the relaxation energies by 1.5% of their mean and the barriers by 5% of theirs. In narrower gaps those were 1.3%, 7% and 27%, the last mostly in a few cases. Cross-sections typically moved under twofold, but at worst by over 10⁵ (in Ge). By the later, fuller set of those repeats, about one in nine distances between the minima, and one in seven Huang–Rhys factors, moved by 10% or more. Searching 26 crossings in all coordinates changed their barriers by about 20% of their mean, and lowered 5 by over 0.1 eV. In a small cell, VASP's HSE06 repeated 172 sums of the two relaxation energies to 0.3% of their mean in the wider gaps, and to 0.5% in the narrower. In one more it ended in another electronic state, and was 55% higher. A barrier that rests on an extended curve is rough. Searching 61 defects again, with three times the random moves, found a lower state at 7 of their 183 stable charges (4%).", "definitions": "Q is the mass-weighted distance along the straight line from the higher charge's minimum (x = 0) to the lower's (x = 1). A charge's relaxation energy is its energy at the other's structure above its own minimum. Its phonon energy is from the cell's curvature along Q about that minimum, and its Huang–Rhys factor counts the phonons in its relaxation. A barrier on the curves is the least classical energy at which the two states meet, with the carrier at its band's edge. Tunnelling or a crossing off the line can make a real activation energy far lower, and a repulsive centre's field adds to it. Marcus's is (released − λ)²/4λ, for the mean relaxation energy λ, where the two are within twofold. A capture is inverted if it releases more than the final charge's relaxation energy. Light's energies are vertical ones, between the level and that band's edge. They're given where they lie in the gap and both charges keep the carrier on the defect, and don't show that it glows. A width is at half height, for a Gaussian. It takes one vibration along the line for all those in the cell, and so is narrower than they would give wherever soft and stiff ones both take part. A cross-section is for direct capture by many phonons alone, into one final structure, and is the coefficient over √(3kT/m), with the density-of-states mass. It leaves out capture through excited or hydrogen-like states, other vibrations, Auger capture and light, so a real one can be far larger. The carrier is taken to be in its band, though many oxides trap holes by themselves. A host's atom between the sites, with an empty site beside it, has sometimes just swung aside by about 1 Å, with its bonds whole. A small v is a vacancy.", "notes_with_values_in_HSE06_unless_they_name_another_method": ["Some of these results are doubtful; see the notes after them."], "band_gap_eV": {"HSE06": 5.59, "DD-r²SCAN": 6.65, "HISS": 6.62, "r²SCAN": 4.91}, "level_above_valence_band_eV": {"HSE06": 1.01, "DD-r²SCAN": 1.66, "HISS": 1.67, "r²SCAN": 0.33}, "distance_between_the_minima_u½Å": {"HSE06": 0.9, "DD-r²SCAN": 1.02, "HISS": 1.08, "r²SCAN": 0.79}, "longest_move_of_an_atom_Å": {"HSE06": 0.07, "DD-r²SCAN": 0.1, "HISS": 0.1, "r²SCAN": 0.05}, "part_of_each_relaxation_energy_from_ions_beyond_the_cell_eV": 0.2, "states": [{"charge": 1, "net_spin_μB": 2, "structure_in_HSE06": "A 4-fold site of Al is empty.", "relaxation_energy_eV": {"HSE06": 0.45, "DD-r²SCAN": 0.64, "HISS": 0.77, "r²SCAN": 0.39}, "phonon_energy_meV": {"HSE06": 51, "DD-r²SCAN": 59, "HISS": 63, "r²SCAN": 51}, "Huang_Rhys_factor": {"HSE06": 6.7, "DD-r²SCAN": 9.2, "HISS": 11.0, "r²SCAN": 5.6}}, {"charge": 0, "net_spin_μB": 3, "structure_in_HSE06": "A 4-fold site of Al is empty.", "relaxation_energy_eV": {"HSE06": 0.45, "r²SCAN": 0.4}, "phonon_energy_meV": {"HSE06": 51, "DD-r²SCAN": 54, "HISS": 62, "r²SCAN": 52}, "Huang_Rhys_factor": {"HSE06": 6.6, "DD-r²SCAN": 7.3, "HISS": 8.1, "r²SCAN": 5.7}}], "electron_capture": {"reaction": "v_Al(+1) + e⁻ → v_Al(0)", "centre": "attractive", "energy_released_eV": {"HSE06": 4.59, "DD-r²SCAN": 4.99, "HISS": 4.94, "r²SCAN": 4.57}, "barrier_rests_on_an_extended_curve_in": "DD-r²SCAN and HISS", "barrier_on_the_curves_eV": {"HSE06": "over 2.5", "DD-r²SCAN": "over 2.5", "HISS": "over 2.5", "r²SCAN": "over 2.5"}, "Marcus's_barrier_eV": {"HSE06": "over 2.5", "DD-r²SCAN": "over 2.5", "HISS": "over 2.5", "r²SCAN": "over 2.5"}, "emitted_light_eV": {"HSE06": 4.14, "DD-r²SCAN": 4.48, "HISS": 4.36, "r²SCAN": 4.17}, "its_width_at_0_K_eV": {"HSE06": 0.44, "r²SCAN": 0.43}, "absorbed_light_that_frees_the_carrier_eV": {"HSE06": 5.04, "DD-r²SCAN": 5.63, "HISS": 5.72}, "doubts_on_the_cross_section": "In HSE06 the capture releases over three times its relaxation energy, where one vibration gives far too little, and other routes usually take over. The coupling along the line is very weak, as it is where symmetry forbids it, so other vibrations, or a band just past the edge, may carry the capture. An attractive centre often captures much faster through its hydrogen-like states.", "direct_multiphonon_cross_section_at_300_K_cm²": {"HSE06": "under 1e-24", "DD-r²SCAN": "under 1e-24", "HISS": "under 1e-24", "r²SCAN": "under 1e-24"}, "in_HSE06": {"coupling_eV_per_u½Å": 0.0022, "coupling_taken_at": "v_Al(+1)", "Sommerfeld_factor_at_300_K": 11.0}}, "hole_capture": {"reaction": "v_Al(0) + h⁺ → v_Al(+1)", "centre": "neutral", "energy_released_eV": {"HSE06": 1.01, "DD-r²SCAN": 1.66, "HISS": 1.67, "r²SCAN": 0.33}, "barrier_on_the_curves_eV": {"r²SCAN": 0.0}, "Marcus's_barrier_eV": {"HSE06": 0.17, "DD-r²SCAN": 0.52, "HISS": 0.36, "r²SCAN": 0.0}, "emitted_light_eV": {"HSE06": 0.56, "DD-r²SCAN": 1.02, "HISS": 0.9}, "its_width_at_0_K_eV": {"HSE06": 0.44, "DD-r²SCAN": 0.53, "HISS": 0.58}, "absorbed_light_that_frees_the_carrier_eV": {"HSE06": 1.45, "DD-r²SCAN": 2.16, "HISS": 2.26, "r²SCAN": 0.74}, "direct_multiphonon_cross_section_at_300_K_cm²": {"HSE06": 3.9e-16, "DD-r²SCAN": 1.6e-17, "HISS": 9.2e-17, "r²SCAN": 4.3e-15}, "its_range_among_the_hybrids_in_decades": 1.4, "in_HSE06": {"coupling_eV_per_u½Å": 0.044, "coupling_taken_at": "v_Al(+1)", "Sommerfeld_factor_at_300_K": 1.0, "coefficient_at_300_K_cm³_per_s": 3.6e-09, "cross_section_cm²": {"150 K": 4.2e-16, "450 K": 4.5e-16}, "its_activation_energy_near_300_K_eV": 0.0}}, "agreement_between_methods": {"the_level_lies": {"in the gap's lower half": "HSE06, DD-r²SCAN, HISS and r²SCAN"}, "the_lower_barrier_on_the_curves_is": {"the hole's": "HSE06, DD-r²SCAN, HISS and r²SCAN"}, "the_electron's_capture_is": {"inverted": "HSE06, DD-r²SCAN, HISS and r²SCAN"}, "the_hole's_capture_is": {"inverted": "HSE06, DD-r²SCAN and HISS", "not inverted": "r²SCAN"}, "range_of_λ_among_the_hybrids_as_percent_of_its_mean": 41}, "atoms_in_HSE06": {"bonds_and_near_distances_that_change_most_Å_from_+1_to_0": ["N2–N1 3.468 → 3.365", "N3–N1 3.468 → 3.365", "N1–N4 3.468 → 3.368", "N1–Al3 1.892 → 1.857", "N1–Al2 1.891 → 1.856", "Al1–N1 1.891 → 1.856", "N5–Al4 1.928 → 1.905", "Al3–N7 1.891 → 1.914", "Al2–N6 1.892 → 1.914"], "shortest_distances_between_a_vacancy's_neighbours_Å": ["N–N 3.47 → 3.36 (3.07 in the perfect crystal)", "N–N 3.47 → 3.37 (3.07 in the perfect crystal)", "N–N 3.47 → 3.37 (3.07 in the perfect crystal)", "N–N 3.53 → 3.45 (3.11 in the perfect crystal)", "N–N 3.54 → 3.45 (3.11 in the perfect crystal)", "N–N 3.54 → 3.45 (3.11 in the perfect crystal)"], "columns": "atom | place at x = 0, in Å from the defect's middle | move to x = 1, in Å | moments at x = 0 and 1, in μB | Bader charges likewise", "nearest_atoms": ["N1 | 0.00 0.00 2.14 | 0.00 0.00 -0.07 | -0.69 0.48 | -1.75 -2.01", "N2 | 1.77 -1.02 -0.67 | -0.04 0.03 0.02 | 0.73 0.62 | -1.74 -1.87", "N3 | -1.77 -1.02 -0.67 | 0.04 0.03 0.02 | 0.73 0.62 | -1.74 -1.87", "N4 | 0.00 2.04 -0.67 | 0.00 -0.05 0.02 | 0.73 0.63 | -1.74 -1.86", "N5 | 0.00 0.00 -3.07 | 0.00 0.00 -0.02 | 0.03 0.01 | -2.46 -2.48", "Al1 | 1.61 -0.93 2.51 | -0.04 0.02 -0.03 | -0.02 0.02 | 2.48 2.48", "Al2 | -1.61 -0.93 2.51 | 0.04 0.02 -0.03 | -0.02 0.02 | 2.48 2.48", "Al3 | 0.00 1.85 2.51 | 0.00 -0.04 -0.03 | -0.02 0.02 | 2.48 2.48", "N6 | -1.56 -0.90 4.40 | -0.01 0.00 -0.01 | -0.04 0.02 | -2.46 -2.47", "N7 | 0.00 1.80 4.40 | 0.00 0.01 -0.01 | -0.04 0.02 | -2.46 -2.47", "Al4 | 0.00 0.00 -4.99 | 0.00 0.00 0.00 | 0.00 0.00 | 2.48 2.48"]}, "curves_in_HSE06": {"columns": "x | Q in u½Å | the cell's energy in eV above its own minimum, of v_Al(+1) | of v_Al(0). Brackets mark a point that the curve leaves out, as one charge's electrons are changing their state there or before it, and a dash one that wasn't obtained.", "points": ["-3.26 | -2.92 | 2.596 | 4.310", "-2.38 | -2.14 | 1.397 | 2.744", "-1.55 | -1.39 | 0.598 | 1.579", "-0.75 | -0.67 | 0.140 | 0.747", "0.00 | 0.00 | 0.000 | 0.246", "0.25 | 0.22 | 0.016 | 0.139", "0.50 | 0.45 | 0.063 | 0.062", "0.75 | 0.67 | 0.141 | 0.016", "1.00 | 0.90 | 0.250 | 0.000", "1.75 | 1.57 | 0.766 | 0.142", "2.55 | 2.29 | 1.607 | 0.603", "3.35 | 3.01 | (2.731) | 1.402", "4.19 | 3.76 | (3.805) | 2.601"]}, "host_crystal": {"primitive_cell_Å": ["3.1071 0.0000 0.0000", "-1.5536 2.6908 0.0000", "0.0000 0.0000 4.9789"], "supercell_matrix": [[-4, 0, 0], [1, -2, 2], [2, 5, 0]], "nearest_image_Å": 12.4, "means_over_directions_in_r²SCAN": {"optical_permittivity": 4.24, "static_permittivity": 8.23, "mean_longitudinal_optical_phonon_meV": 113}, "masses_of_one_band_and_valley_in_HSE06": {"electron": {"density_of_states": 0.3, "harmonic_mean": 0.3}, "hole": {"density_of_states": 1.6, "harmonic_mean": 0.64}}}, "notes_on_the_results": {"notes_with_values_in_HSE06_unless_they_name_another_method": ["v_Al(+1) has opposed moments, and may be a broken-symmetry stand-in for its true spin state.", "One carrier changes the net spin by only 1 μB, so no single capture joins the two charges' lowest states.", "In DD-r²SCAN and HISS v_Al(0) changes its electronic state on the way to the conduction band, probably as its remaining hole hops to the carrier's atom. Its curve is extended from before that change."]}, "run_times": ["HSE06 relaxation and search for lower electronic states in our DFT code, 3 runs (159 atoms): 17 to 21 s each on one H200.", "HSE06 in our DFT code: both charges' relaxations, the points of both curves, and the searches for lower electronic states (159 atoms): 192 s on one H200.", "HSE06 relaxation of the perfect supercell, and band edges in the primitive cell, in our DFT code (160 atoms): 16 s on one H200.", "HSE06 electron–phonon couplings with the band edges in our DFT code (159 atoms): 52 s on one H200.", "DD-r²SCAN in our DFT code: both charges' relaxations, the points of both curves, and the searches for lower electronic states (159 atoms): 184 s on one H200.", "DD-r²SCAN relaxation of the perfect supercell, and band edges in the primitive cell, in our DFT code (160 atoms): 17 s on one H200.", "HISS in our DFT code: both charges' relaxations, the points of both curves, and the searches for lower electronic states (159 atoms): 199 s on one H200.", "HISS relaxation of the perfect supercell, and band edges in the primitive cell, in our DFT code (160 atoms): 34 s on one H200.", "r²SCAN in our DFT code: both charges' relaxations, the points of both curves, and the searches for lower electronic states (159 atoms): 521 s on 32 vCPUs (AMD EPYC).", "r²SCAN relaxation of the perfect supercell, and band edges in the primitive cell, in our DFT code (160 atoms): 12 s on one H200."]}